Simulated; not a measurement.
{"formula": "Ta2PdSe4S2", "space_group": "C2/m", "property": "band gap", "method": {"name": "HSE06, without phonons or spin–orbit coupling, but for the values that name the coupling", "program": "dft", "known_error": "In our tests HSE06 closed several narrow gaps, of up to 0.3 eV, and an optical one of 0.75 eV. A zero can also be false where the real crystal has a lower symmetry."}, "notes": ["The calculation keeps the crystal's symmetry, so it could miss a gap that needs orbitals or charges to order, or atoms to pair."], "caution": "The crystal's structure or ground state is in some doubt; see the notes after the results.", "structure": {"cell": {"a": 12.446, "b": 3.345, "c": 10.578, "beta": 118.29}, "sites": [["Pd", "2a", 0, 0, 0], ["Ta", "4i", 0.3185, 0, 0.7104], ["Se", "4i", 0.2243, 0, 0.1302], ["Se", "4i", 0.3459, 0, 0.4678], ["S", "4i", 0.0167, 0, 0.2303]], "relaxed_in": "r²SCAN+rVV10", "starting_structure": "a calculated one from the Open Quantum Materials Database"}, "values": {"band_gap_eV": 0.0, "band_gap_with_spin_orbit_eV": 0.0}, "ground_state": {"method": "r²SCAN+rVV10", "program": "dft", "energy_above_hull_meV_per_atom": 19, "band_gap_eV": 0.0, "band_gap_with_spin_orbit_eV": 0.0, "magnetic_order": "none"}, "notes_on_the_results": {"notes": ["The valence and conduction bands overlap, by at least 0.15 eV.", "When HSE06 is made self-consistent with spin–orbit coupling, any gap is still under 0.05 eV.", "The remaining notes are on the crystal's structure and ground state.", "The crystal lies 19 meV per atom above another structure of this formula, one from OQMD in space group C2/m too but with its atoms arranged differently."]}, "run_times": {"this_property": ["HSE06 single point with band energies (9 atoms, 108 k-points, bands at 9 k-points): 24 s on 16 vCPUs (AMD EPYC).", "HSE06 single point (9 atoms, 108 k-points): 51 s on 16 vCPUs (Intel Xeon).", "HSE06+SOC single point with band energies (9 atoms, 108 k-points, bands at 2 k-points): 3.6 min on 32 vCPUs (Intel Xeon).", "Together these used 2.3 vCPU-hours."]}}